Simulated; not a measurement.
{"fragment": "cyclo[CH2CH2CH2CHCH]", "formula": "C5H8", "face": "C54-TiSi₂(131)", "about": "Part of a network of reactions for the thermal atomic layer deposition of TiSi2 on itself. The slab was cut from the crystal at rev-vdW-DF2's lattice (a = 4.805, b = 8.267, c = 8.541 Å), and is 7.5 Å thick, with its lowest 50% of atoms held and Si and Ti outermost. In rev-vdW-DF2 its surface energy is 10% above that of the lowest face that was tried, (111), at chemical potentials midway between those of the film's equilibria with its two neighbouring solids. In rev-vdW-DF2's tests of this slab with Cl, CO and an adatom, a finer k-mesh than the energies' moved an energy of adsorption by up to 0.01 eV (0.8%), a wider cell (where the site was the same) by 0.008 eV (0.5%), and more held layers by 0.01 eV (0.7%), where the percentages are of those energies' mean size. By rev-vdW-DF2's static energies this ending would take up more Si even at the film's Si-poor limit, so a lone fragment here binds to a face that would probably be partly covered. The film is taken to be this form of the crystal, though it may grow in another, or be amorphous.", "method": "Plane-wave PAW DFT. rev-vdW-DF2 made the structures and vibrations, from starts that learned potentials proposed, and r²SCAN+rVV10, optB88-vdW and RPBE are single points on those structures. optB88-vdW is close kin to rev-vdW-DF2, so their agreement shows little, and RPBE has no dispersion, so it binds large fragments too weakly. A star marks what is adsorbed. Each fragment is alone in its cell on a clean face, where a film that grows is crowded and rough. Energies are electronic, with no zero-point energy unless they say so. The slab is Ti24Si48, with its lowest 36 atoms held, in a cell of 1.11 nm² by 25 Å, with a dipole correction. Its k-mesh is 2×2 shifted for structures and 3×3 shifted for energies, which are extrapolated from a Gaussian smearing of 0.2 eV. Each energy had a search for lower electronic states. rev-vdW-DF2's also tested for a magnet, and the other methods have spin only where it found one. Free molecules and solids were relaxed in rev-vdW-DF2 too, in cells and meshes of their own, and each method has one cutoff for them and the slab. Atoms count as bonded within 1.22 times the sum of their covalent radii plus 0.1 Å, and hollows of different stacking aren't told apart. Wavenumbers are with the slab held still, so by the reduced mass the stretch of a bond to one of its atoms is too low, by up to about half where that atom is much the lighter.", "search": "The learned potential PET-MAD relaxed 112 starts, which were made by docking it at random sites. It then tried 96 changes to the lowest. Another learned potential relaxed 144 more starts. DFT relaxed 5 of the proposed structures.", "known_errors": ["Against 9 binding energies of H, O and small molecules on Ru, Rh and Ir, derived from measurements, the mean absolute error was 0.33 eV (29% of the mean size) in rev-vdW-DF2, 0.49 (43%) in r²SCAN+rVV10, 0.33 (29%) in optB88-vdW and 0.29 (25%) in RPBE. In rev-vdW-DF2, all of them were too strong. RPBE's error is mostly that of NH₃ and two alkanes, which it binds too weakly or not at all. In rev-vdW-DF2, 7 differences between them of over 0.2 eV (0.61 on average) were 25% off, and 100% had the right sign. So rev-vdW-DF2 missed our pass mark (0.2 eV and 25%, with differences under 50% off and 85% right in sign). Trends between faces are barely tested. No measured case had a halogen, a precursor or a large ligand, or was on Mo or a compound.", "A random 75 early fragments were searched again, about three times as hard and from another seed. In rev-vdW-DF2 that found a state over 0.1 eV lower (3% of a mean formation energy) in 6 of them, by at most 0.8 eV. The larger ones among them had had about 50 to 65 starts on PET-MAD, where later ones have 112."], "adsorption_energy_eV": {"reaction": "cyclo[CH2CH2CH2CHCH](g) → cyclo[CH2CH2CH2CHCH]*", "rev-vdW-DF2": -1.27, "r²SCAN+rVV10": -1.39, "optB88-vdW": -1.26, "RPBE": -0.19, "range": "1.20 eV, 117% of their mean size (0.13 eV without RPBE)", "signs": "agree"}, "formation_energy_eV": {"reaction": "5 CH4(g) → cyclo[CH2CH2CH2CHCH]* + 6 H2(g)", "rev-vdW-DF2": 3.54, "r²SCAN+rVV10": 4.03, "optB88-vdW": 3.54, "RPBE": 5.18, "range": "1.64 eV, 40% of their mean size (0.49 eV without RPBE)", "signs": "agree"}, "desorption": {"about": "Whole, by detailed balance with an ideal gas, assuming that every collision sticks with no barrier, on 15 sites a nm². It may react sooner. The adsorbate's atoms vibrate harmonically on a rigid slab, with imaginary modes and those under 50 cm⁻¹ raised to that, which understates the entropy of what is loosely bound.", "°C": [200, 300, 400], "rev-vdW-DF2_zero_point_change_on_adsorbing_eV": 0.02, "free_energy_of_adsorption_at_10_Pa_eV": {"rev-vdW-DF2": [0.11, 0.4, 0.68], "r²SCAN+rVV10": [-0.01, 0.27, 0.55], "optB88-vdW": [0.12, 0.41, 0.69]}, "log10_rate_constant_per_s": {"rev-vdW-DF2": [5.2, 7.5, 9.0], "r²SCAN+rVV10": [3.9, 6.4, 8.1], "optB88-vdW": [5.3, 7.5, 9.1], "range": [1.4, 1.1, 1.0]}, "unbound_at_this_structure_or_too_weakly_bound_for_a_rate_in": ["RPBE"]}, "in_rev-vdW-DF2": {"bonded": "C to 1 Si and 1 Ti; H to 1 Ti; C to 1 Si", "bonds_to_the_slab_Å": {"C1–Si(s)": [1.98], "C1–Ti(s)": [2.59], "H2–Ti(s)": [2.13], "C3–Si(s)": [1.94]}, "own_bonds_Å": {"C1–C3": 1.53, "C3–C5": 1.55, "C5–C8": 1.55, "C1–C11": 1.54, "C8–C11": 1.54}, "bader_charge_e": -1.27, "bader_charges_e": {"C1": -0.62, "C3": -0.59, "C5": 0.03, "C8": 0.03, "C11": 0.04}, "work_function_eV": {"clean": 4.38, "with_it": 3.96}, "d_band_centre_of_the_bonded_atoms_when_clean_eV": 1.23, "largest_move_of_a_slab_atom_Å": 0.22, "wavenumbers_cm-1": "65 94 125 193 221 271 398 536 584 697 793 848 875 887 906 987 996 1036 1052 1067 1129 1165 1193 1233 1245 1261 1286 1314 1424 1427 1441 2581 2879 2902 2911 2924 2951 2967 2997", "poses_and_their_eV_above_it_on_the_structures_mesh": [["C to 1 Si and 1 Ti; H to 1 Ti; C to 1 Si", 0.0], ["C to 1 Si (×2)", 0.19], ["C to 1 Si and 1 Ti; C to 1 Si; H to 1 Ti (×2); C to 1 Ti", 0.21]], "structure_Å": "C1 0.00 0.00 1.60; H2 0.56 0.98 1.49; C3 0.99 -1.16 1.81; H4 1.90 -0.77 2.30; C5 0.27 -2.15 2.76; H6 0.94 -2.44 3.58; H7 -0.02 -3.09 2.24; C8 -1.00 -1.41 3.27; H9 -1.17 -1.57 4.34; H10 -1.89 -1.78 2.73; C11 -0.78 0.07 2.93; H12 -0.16 0.56 3.70; H13 -1.73 0.64 2.86; Ti(s) 0.94 0.97 -0.61; Si(s) -1.22 -0.34 0.08; Si(s) 1.58 -1.68 0.04"}, "run_times": ["a search for a fragment's poses with the learned potential PET-MAD (85 atoms): 622 s on 16 vCPUs (AMD EPYC).", "relaxations with a learned potential, and not DFT (85 atoms): 25 s on one shared H100.", "rev-vdW-DF2 relaxation of a slab, 6 runs (72 to 85 atoms): 31 to 289 s each on 16 vCPUs (AMD EPYC, Intel Xeon).", "rev-vdW-DF2 single point on a slab, with a search for lower electronic states, 3 runs (72 to 85 atoms): 14 to 344 s each on 16 vCPUs (AMD EPYC).", "r²SCAN+rVV10 single point on a slab, with a search for lower electronic states, 2 runs (72 to 85 atoms): 104 to 203 s each on 16 vCPUs (AMD EPYC, Intel Xeon).", "optB88-vdW single point on a slab, with a search for lower electronic states, 2 runs (72 to 85 atoms): 31 to 36 s each on 16 vCPUs (AMD EPYC).", "RPBE single point on a slab, with a search for lower electronic states, 2 runs (72 to 85 atoms): 40 to 43 s each on 16 vCPUs (AMD EPYC, Intel Xeon).", "rev-vdW-DF2 force constants of an adsorbate by finite differences in the DFT code, 3 runs (85 atoms): 337 to 1,448 s each on 16 vCPUs (AMD EPYC, Intel Xeon)."]}